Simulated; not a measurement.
{"film": "RhSi", "face": "MnP-type RhSi(011)", "precursor": "Rh(acac)(CO)2", "co_reactants": ["SiH2I2"], "abbreviations": {"Hacac": "acetylacetone (enol), C5H8O2", "acac": "acetylacetonate, C5H7O2"}, "about": "A calculated cycle of thermal atomic layer deposition (ALD), in growth on one face of the film itself, so it says nothing of nucleation on another material. Its values are calculated, and use a measurement only where they say so. The precursor and the process may never have been tried, and volatility wasn't calculated. * marks an adsorbed species, (g) a gas and (s) a solid. Formulas show which atoms are joined, and no multiple bonds.", "caveat": "In rev-vdW-DF2's tests of this slab with Cl, CO and an adatom, a finer k-mesh than the energies' moved an energy of adsorption by up to 0.02 eV (1.2%), and more held layers by 0.05 eV (3.8%), where the percentages are of those energies' mean size. The film is taken to be this form of the crystal, though it may grow in another, or be amorphous.", "series": ["Thermal ALD on MnP-type RhSi(011) with SiH2I2, in which the metal's precursor changes", "Thermal ALD on MnP-type RhSi(011) from Rh(acac)(CO)2, in which the co-reactant changes", "Thermal ALD from Rh(acac)(CO)2 and SiH2I2, in which the film or its face changes"], "conditions": "Rh(acac)(CO)2 at 10 Pa for 2 s, then SiH2I2 at 100 Pa for 10 s, each followed by 5 s in vacuum.", "method": {"slab": "The slab was cut from the crystal at rev-vdW-DF2's lattice (a = 5.570, b = 3.107, c = 6.393 Å), and is 7.0 Å thick, with its lowest 50% of atoms held and Si outermost. In rev-vdW-DF2 it had the lowest surface energy of 38 endings of 9 low-index faces that aren't polar, each in its smallest cell, at chemical potentials midway between those of the film's equilibria with its two neighbouring solids.", "dft": "Plane-wave PAW DFT in our DFT code. Each adsorbed fragment and each step was calculated alone on a slab about 11 to 14 Å wide. Learned potentials proposed poses and paths, and rev-vdW-DF2 gave the structures and the adsorbates' harmonic vibrations. r²SCAN+rVV10, optB88-vdW and RPBE are single points on those. optB88-vdW is close kin to rev-vdW-DF2, so their agreement shows little. RPBE has no dispersion, and can leave a molecule unbound on those structures, which acts as a false barrier to its landing, so its kinetics means little for bulky precursors.", "network": "The steps were listed by rule: the loss of each ligand, the scissions of small fragments, chosen transfers of H and of ligands, and the ways to volatile products. A step outside that list may be faster. A metal complex or silane that any of our cycles doses is taken only in the pose in which it lands, even where a step makes it on the face. Some have a form that is lower by 0.2 to about 2 eV, so such a step can be far too slow. A larger ligand breaks down only by the one or two routes that a rough search with the learned potential PET-MAD found easiest, and takes H in one order. That choice matters: for one Ru precursor, adding other cycles' carbon fragments cut the growth 7 to 600 times, and the precursor's own deposition thousands of times.", "rates": "Harmonic transition-state theory, on the adsorbates' own modes less a saddle's lowest, with those under 50 cm⁻¹ raised to that, and ideal gases with their full entropy. There's no tunnelling, and equivalent paths count once. Diffusion and a molecule's landing in its adsorbed state are assumed to have no barrier. An atom joins or leaves a solid, with no barrier, as a bare adatom. On a flat face a lone one usually lies well above the solid, so the last ligand may leave more easily at a real step or island. A metal atom can also do so with one of the face's O, as at a kink, and in a further run with one halogen. Either can give etching, which may or may not be real. Where DFT's layers of a compound film's own elements, or of Al or Zn, gather into islands, atoms also pass straight between those and the solids, which can speed etching as well as growth, though a step's values are a lone adatom's. Other atoms first have to leave theirs.", "simulation": "Our own mean-field rate equations, with 15 sites a nm² and nothing fitted to measurements, ran from the clean face for up to 100 cycles. Residues can go on building up for thousands, so even a growth that isn't marked as still changing may later fall, or stop. By-products never return, one with a metal, Si or B but no C or H leaves no faster than its vapour pressure in that functional allows (where it isn't also a reactant, and the calculated solids and 100 Pa of O2 can make it up; RPBE's is often many powers of ten above the others', and can give false etching), and the face keeps its structure. In a cycle, residues stay on top and block the face, and a solid that their chemical potentials favour is only noted. The precursor was also run by itself, on the steps that all its cycles on this face share, and once more with its metal's carbides, nitrides, oxides and phosphides free to grow and one atomic layer of the film within reach. Any carbon of its own can also become graphite, with no barrier, in a third such run, and in no other. In those three its own O, and its N except on a nitride, are crowded as its other fragments are. No other solid has a surface of its own, so the model can miss the growth of an oxide that ends a real window. The cycles ended sooner only where they repeated exactly, or were very slow to integrate. Any others are marked as still changing if their deposit varied by over 5% plus 0.005 atoms a nm² in the last 30, unless they swing. A swing's mean can depend on the time steps. The metal and each calculated compound of the film's two elements can grow, with no barrier to nucleation or to mixing, though a bare metal atom reaches a compound only through its pure solid, and one atomic layer of the earlier film can react in each cycle, or in the whole of a reactant's run by itself. Many windows rest on that depth. Si or B that nothing takes up stays adsorbed, so its dose limits itself by assumption. Bare foreign adatoms that are under 1e-20 a site name no solid, unless the face also holds islands of them, or bare carbon chains.", "crowding": "A fragment's binding weakens as in DFT's layers of it, or of one with the same two or more atoms other than H, and steeply beyond the densest, which a small cell can make too sharp for a large ligand. Any other, and NH3, is raised by the layer's spreading pressure times its van der Waals footprint, and if it's volatile by at most its binding. Any attraction in DFT's layers is left out, unless single atoms gather into islands. A gas with a calculated vapour pressure counts as volatile above 1e-4 Pa, a sharp switch that can itself start or stop the growth. Only this cycle's own layers lend their curves, so another cycle on this face may crowd the same fragment differently. A molecule that may lie on top of the layer takes almost no room, so one that evaporates slowly can pile up past a layer. A metal complex's saddle is raised as its reactants are, and any other by the mean of its two sides. There are no hydrogen bonds between unlike species, so NH3 and H2O are hindered too much. In 5678 of our rev-vdW-DF2 calculations of a fragment or a saddle in a layer of another, made after this rule was chosen, the mean rise was 0.52 eV, and 0.80 eV by this rule, whose mean error was 0.50 eV (77% of the rises' mean size). 40% of those layers were of O, CO, Cl or F, and 75% on pure metals. A full layer can jam, since a step's products need their whole size in it, which can give a false lack of growth. Growth can be very sensitive to those sizes: making one residue 7% smaller cut one cycle's a hundredfold, and giving fragments that differ only in H their own sizes, in place of one, moved some onsets by over 200 K, in several functionals alike. The model also assumes that H crowds only H, that bare metal atoms crowd only each other, that a co-reactant's own O, N, halogen, Si, B, Al or Zn species crowd only each other (but for O beside a halide or oxide precursor), and that all the rest crowd each other. In DFT's layers those groups do crowd each other. The assumption stands in for a real layer's defects and for reactions on top of it, so the groups' amounts can add up to more than a real face holds. One further run has a single group. Where a layer was calculated in two cells, and its lone fragment binds more strongly in the wider one than in the narrower, that gain is left out, as is any smaller repulsion."}, "checks_against_measurements": ["This model missed our pass mark against published processes (70% of each outcome right, and temperatures within 50 K, better than guessing their median and 75% in order). So did an earlier version, whose cases guided its changes. It ran at its own doses, on flat faces, and is fitted to no case, but wasn't built blind to any. Growth counted, self-limited or not, at any temperature that the paper tried, unless one foreign solid stayed favoured. The figures are rev-vdW-DF2's. Its new cases are too few for a pass. Of 6 processes that grew the metal, it grew it in 3, but all of those are just old cases with one more dose. In 6 that grew an oxide or a nitride, it grew no metal, but nothing else either. For 7 precursors, its temperatures of decomposition were a mean 219 K from the published ones (42% of the absolute temperature; +162 K with its sign), or 120 K (23%; +40 K) if their carbon can become graphite, against 85 K for guessing their median. Many of the published ones are only upper bounds, and one is disputed. On the old cases, which are no test of the changes, it grew the metal in 19 of the 24 that did (RPBE in 4, and rev-vdW-DF2 in 2 if every adsorbate crowds every other), and wrongly in 3 of the 11 that didn't. It was off by 78 K (16%; +58 K) in 18 lowest reported temperatures of growth, against 47 K for guessing, and by 267 K (50%; +255 K) in 8 of decomposition, or 126 K (24%; +37 K) with graphite, against 86 K. Temperatures outside 50 to 650 °C count as those ends, and without graphite 9 of the 15 precursors didn't decompose below 650 °C. Most of the processes that grew the metal burn the ligands of Ru, Rh or Ir, and none confirms the model's growth from a chloride, or of a silicide or an aluminide.", "Against the tabulated enthalpies of 26 whole reactions of 12 precursors (halides, carbonyls and RuO₄), for each molecule of precursor, the mean absolute error was 1.57 eV (47% of the mean size) in rev-vdW-DF2, 1.59 (47%) in r²SCAN+rVV10, 1.94 (57%) in optB88-vdW and 1.76 (52%) in RPBE. Every one was too far uphill in every method, so the methods' spread doesn't show this error. VASP repeated three of them in all but RPBE, and was a further 0.05 to 0.36 eV uphill (2% to 13% of the error). In rev-vdW-DF2, 93 differences between them of over 0.3 eV (5.1 on average) were 15% off, and 95% had the right sign. So rev-vdW-DF2 missed our pass mark (0.5 eV and 15%). For 3 that burn two precursors' ligands, the mean absolute error was 5.53 eV (8.9% of the mean size) in rev-vdW-DF2, 4.46 (7.1%) in r²SCAN+rVV10, 5.67 (9.1%) in optB88-vdW and 4.88 (7.8%) in RPBE. So rev-vdW-DF2 missed our pass mark (the same).", "Against 15 barriers of small molecules on Ru, Rh, Ir and NiAl, derived from measurements (three are those of functionals that match molecular beams, one of them RPBE), the mean absolute error was 0.41 eV (46% of the mean size) in rev-vdW-DF2, 0.50 (55%) in r²SCAN+rVV10, 0.35 (39%) in optB88-vdW and 0.16 (18%) in RPBE. On average rev-vdW-DF2 put the 7 from the gas 0.56 eV (77%) too low, the 5 splittings on the surface 0.29 eV (31%) too low and the 3 recombinations 0.28 eV (22%) too high. In rev-vdW-DF2, 29 differences between them of over 0.2 eV (0.87 on average) were 58% off, and 86% had the right sign. So rev-vdW-DF2 missed our pass mark (0.2 eV and 25%, with differences under 50% off and 85% right in sign). RPBE met it. Trends between faces are barely tested. No measured case had a halogen, a precursor or a large ligand, or was on Mo or a silicide.", "Against 9 binding energies of H, O and small molecules on Ru, Rh and Ir, derived from measurements, the mean absolute error was 0.33 eV (29% of the mean size) in rev-vdW-DF2, 0.49 (43%) in r²SCAN+rVV10, 0.33 (29%) in optB88-vdW and 0.29 (25%) in RPBE. In rev-vdW-DF2, all of them were too strong. RPBE's error is mostly that of NH₃ and two alkanes, which it binds too weakly or not at all. In rev-vdW-DF2, 7 differences between them of over 0.2 eV (0.61 on average) were 25% off, and 100% had the right sign. So rev-vdW-DF2 missed our pass mark (0.2 eV and 25%, with differences under 50% off and 85% right in sign). Trends between faces are barely tested. No measured case had a halogen, a precursor or a large ligand, or was on Mo or a compound."], "this_network": {"fragments": 83, "steps": {"with a saddle": 111, "with no saddle on their lowest proposed path": 6, "with an estimated top": 3, "dropped, since a fragment of theirs falls apart by itself": 2}, "layers": 16}, "how_steps_are_given": "Each functional's list is the reaction energy and the barrier (electronic, in eV), and log10 of the rate constant per second at 200, 300 and 400 °C. All are for the bare face, and count from reactants that lie apart, so crowding changes them. A rate is the constant times each reactant's coverage, and a landing's is for one site at its dose's pressure. The bonds and the prefactor are rev-vdW-DF2's, and the prefactor goes with the electronic barrier at 300 °C. The lists of fastest steps rank only scissions, chosen transfers and desorption, and not additions or most other reverse steps, which may be faster.", "cycle": {"simulation": "rev-vdW-DF2's at 375 °C", "outcome": "self-limited growth, with solid SiO2 favoured", "its mean cycle's balance for each Rh atom, to two figures, without traces but with side reactions, which an endless supply of gas can make huge": "Rh(acac)(CO)2(g) + 6.3 SiH2I2(g) → 0.33 Rh3Si4(s) + 1.1 SiI4(g) + CH3CCH(g) + CH2CO(g) + 3.8 SiI2(g) + 2 CO(g) + 5.7 H2(g) + 0.91 H2O(g) + 0.37 HI(g)", "doubt": "For its gases to leave at 375 °C, the model's crowding has to weaken their binding: SiI4's by at least 1.0 eV. On a real face they may stay, or react in another way.", "route": "One closed route along that cycle's net flows, for one unit of Rh3Si4. Others run beside it, so its net reaction needn't be the balance.", "net": {"reaction": "3 Rh(acac)(CO)2(g) + 8 SiH2I2(g) → Rh3Si4(s) + 4 SiI4(g) + 3 CH3CCH(g) + 3 CH2CO(g) + 6 CO(g) + 13/2 H2(g) + 3 H2O(g)", "electronic energy, and free energy at 200, 300 and 400 °C with each gas at 1 bar, in eV": {"rev-vdW-DF2": [7.78, -2.41, -4.33, -6.24], "r²SCAN+rVV10": [8.61, -1.58, -3.5, -5.41], "optB88-vdW": [8.34, -1.86, -3.78, -5.69], "RPBE": [7.56, -2.64, -4.56, -6.47]}, "agreement": "The functionals agree on the sign at 300 °C, where they differ by up to 1.06 eV, or 26% of its mean size.", "by_other_methods": {"about": "Enthalpy at 298 K, partly from measurement. The gases and the solid's free atoms are in each method, in Gaussians, with rev-vdW-DF2's vibrations. The atoms condense by their elements' measured enthalpies of sublimation (CRC Handbook, 2000), and a compound forms from its elements in rev-vdW-DF2. It has no spin–orbit coupling, whose lowering of a heavy atom would put deposition further downhill. No rate or simulation uses it. Against the tabulated enthalpies of 12 reductions of gaseous halides and oxides by H₂, the mean absolute error was 0.46 eV (20% of the mean size) in ωB97M-V, 0.55 (23%) in ωB97M(2) and 0.35 (15%) in CCSD(T). So ωB97M-V missed our pass mark (0.5 eV and 15%). On the 26 reactions by which the slabs' methods were checked, the mean absolute error was 0.72 eV (21% of the mean size) in ωB97M-V, 0.85 (25%) in ωB97M(2) and 0.32 (9.4%) in CCSD(T). On the 3 that burn ligands, the mean absolute error was 1.68 eV (2.7% of the mean size) in ωB97M-V, 1.68 (2.7%) in ωB97M(2) and 0.32 (2.1%) in CCSD(T) (on the 1 that gave a value). No scored case had Rh or Ir.", "enthalpy_at_25_°C_eV": {"CCSD(T)": 3.97, "ωB97M-V": 3.62, "ωB97M(2)": 5.13}}}, "doses": [{"dose": "Rh(acac)(CO)2", "sum": "3 Rh(acac)(CO)2(g) + 4 Si* → Rh3Si4(s) + 3 CH3C(CH)O* + 3 CH2CO(g) + 6 CO(g) + 3/2 H2(g)", "steps": [{"step": "Rh(acac)(CO)2(g) → Rh(acac)(CO)2*", "times": "3", "rev-vdW-DF2": [-2.92, 0.0, 3.7, 3.7, 3.6], "r²SCAN+rVV10": [-3.29, 0.0, 3.7, 3.7, 3.6], "optB88-vdW": [-2.93, 0.0, 3.7, 3.7, 3.6], "RPBE": [-0.91, 0.0, 3.7, 3.7, 3.6]}, {"step": "Rh(acac)(CO)2* → Rh(CO)2* + acac*", "times": "3", "rev-vdW-DF2": [-0.92, 0.1, 11.7, 11.9, 12.0], "r²SCAN+rVV10": [-0.94, 0.17, 10.9, 11.3, 11.5], "optB88-vdW": [-0.85, 0.05, 12.2, 12.3, 12.4], "RPBE": [-0.64, 0.0, 13.0, 13.0, 13.0], "bonds_at_the_saddle": "Rh–O 2.37 Å", "log10_prefactor": 12.8}, {"step": "acac* → CH3C(O)CHC(CH2)O* + H*", "times": "3", "rev-vdW-DF2": [-0.22, 0.57, 9.1, 10.0, 10.5], "r²SCAN+rVV10": [-0.25, 0.61, 8.7, 9.6, 10.2], "optB88-vdW": [-0.34, 0.51, 9.7, 10.4, 10.9], "RPBE": [-0.31, 0.51, 9.7, 10.4, 10.9], "bonds_at_the_saddle": "C–H 1.71 Å", "log10_prefactor": 14.9}, {"step": "CH3C(O)CHC(CH2)O* → CH3C(CH)O* + CH2CO*", "times": "3", "rev-vdW-DF2": [0.45, 1.24, -0.1, 2.2, 3.7], "r²SCAN+rVV10": [0.34, 1.3, -0.7, 1.6, 3.3], "optB88-vdW": [0.6, 1.35, -1.3, 1.2, 2.9], "RPBE": [0.26, 1.23, 0.1, 2.3, 3.8], "bonds_at_the_saddle": "C–C 2.13 Å", "log10_prefactor": 13.1}, {"step": "Rh(CO)2* → Rh(CO)* + CO*", "times": "3", "rev-vdW-DF2": [0.56, 0.96, 2.6, 4.3, 5.6], "r²SCAN+rVV10": [0.66, 1.05, 1.6, 3.5, 4.9], "optB88-vdW": [0.55, 0.87, 3.5, 5.1, 6.2], "RPBE": [0.63, 5.1, 6.4, 7.3], "bonds_at_the_saddle": "Rh–C 2.52 Å", "log10_prefactor": 12.8}, {"step": "CH2CO* → CH2CO(g)", "times": "3", "rev-vdW-DF2": [1.69, 1.69, 1.0, 4.0, 6.1], "r²SCAN+rVV10": [1.94, 1.94, -1.6, 1.8, 4.2], "optB88-vdW": [1.63, 1.63, 1.7, 4.6, 6.6], "RPBE": [0.87, 0.87, 9.8, 11.2, 12.3], "log10_prefactor": 18.9}, {"step": "Rh(CO)* → Rh* + CO*", "times": "3", "rev-vdW-DF2": [0.85, 1.24, -0.5, 1.8, 3.4], "r²SCAN+rVV10": [0.98, 1.32, -1.3, 1.1, 2.9], "optB88-vdW": [0.84, 1.16, 0.4, 2.5, 4.0], "RPBE": [0.93, 1.08, 1.3, 3.3, 4.7], "bonds_at_the_saddle": "Rh–C 2.69 Å", "log10_prefactor": 12.7}, {"step": "CO* → CO(g)", "times": "6", "rev-vdW-DF2": [1.28, 1.28, 3.1, 5.3, 6.8], "r²SCAN+rVV10": [1.32, 1.32, 2.7, 5.0, 6.5], "optB88-vdW": [1.23, 1.23, 3.6, 5.7, 7.2], "RPBE": [0.81, 0.81, 8.1, 9.4, 10.4], "log10_prefactor": 16.6}, {"step": "2 H* → H2*", "times": "3/2", "note": "Its top is the highest of several saddles.", "rev-vdW-DF2": [0.52, 0.73, 6.4, 7.7, 8.5], "r²SCAN+rVV10": [0.69, 0.84, 5.3, 6.7, 7.7], "optB88-vdW": [0.55, 0.88, 4.9, 6.4, 7.5], "RPBE": [0.46, 0.84, 5.3, 6.7, 7.7], "bonds_at_the_saddle": "H–H 1.30 Å", "log10_prefactor": 14.1}, {"step": "H2* → H2(g)", "times": "3/2", "rev-vdW-DF2": [0.05, 0.05, 11.7, 11.7, 11.6], "r²SCAN+rVV10": [0.05, 0.05, 11.7, 11.7, 11.6], "optB88-vdW": [0.07, 0.07, 11.6, 11.5, 11.5], "RPBE": [-0.01, 0.0, 12.4, 12.3, 12.1], "log10_prefactor": 12.2}, {"step": "Rh* → Rh(s)", "times": "3", "reaction_energy_eV": {"rev-vdW-DF2": -0.7, "r²SCAN+rVV10": -0.77, "optB88-vdW": -0.65, "RPBE": -0.54}}, {"step": "3/4 Rh(s) + Si* → 1/4 Rh3Si4(s)", "times": "4", "reaction_energy_eV": {"rev-vdW-DF2": -0.84, "r²SCAN+rVV10": -1.01, "optB88-vdW": -0.78, "RPBE": -0.84}}]}, {"dose": "SiH2I2", "sum": "3 CH3C(CH)O* + 8 SiH2I2(g) → 4 SiI4(g) + 3 CH3CCH(g) + 5 H2(g) + 3 H2O(g) + 4 Si*", "steps": [{"step": "CH3C(CH)O* → CH3C(C)O* + H*", "times": "3", "rev-vdW-DF2": [0.83, 1.4, -0.4, 2.0, 3.7], "r²SCAN+rVV10": [0.82, 1.44, -0.8, 1.7, 3.4], "optB88-vdW": [0.81, 1.46, -1.0, 1.5, 3.3], "RPBE": [0.82, 1.51, -1.5, 1.1, 2.9], "bonds_at_the_saddle": "C–H 1.64 Å", "log10_prefactor": 14.3}, {"step": "CH3C(C)O* → CH3CC* + O*", "times": "3", "rev-vdW-DF2": [0.67, 1.56, -2.3, 0.6, 2.6], "r²SCAN+rVV10": [0.71, 1.67, -3.4, -0.4, 1.8], "optB88-vdW": [0.61, 1.42, -0.8, 1.8, 3.6], "RPBE": [0.74, 1.46, -1.2, 1.5, 3.3], "bonds_at_the_saddle": "C–O 2.23 Å", "log10_prefactor": 14.3}, {"step": "SiH2I2(g) → SiH2I2*", "times": "8", "rev-vdW-DF2": [-0.77, 0.0, 4.7, 4.6, 4.6], "r²SCAN+rVV10": [-0.83, 0.0, 4.7, 4.6, 4.6], "optB88-vdW": [-0.83, 0.0, 4.7, 4.6, 4.6], "RPBE": [0.29, 0.29, -2.6, -1.9, -1.4]}, {"step": "SiH2I2* → SiHI2* + H*", "times": "8", "rev-vdW-DF2": [-1.41, 0.04, 12.0, 12.1, 12.1], "r²SCAN+rVV10": [-1.56, 0.05, 11.9, 12.0, 12.1], "optB88-vdW": [-1.31, 0.07, 11.7, 11.9, 11.9], "RPBE": [-1.32, 0.0, 13.0, 12.9, 12.9], "bonds_at_the_saddle": "Si–H 1.56 Å", "log10_prefactor": 12.5}, {"step": "SiHI2* → SiI2* + H*", "times": "4", "rev-vdW-DF2": [-0.2, 0.34, 10.2, 10.8, 11.2], "r²SCAN+rVV10": [-0.15, 0.4, 9.5, 10.2, 10.7], "optB88-vdW": [-0.23, 0.36, 9.9, 10.5, 11.0], "RPBE": [-0.15, 0.34, 10.2, 10.7, 11.2], "bonds_at_the_saddle": "Si–H 2.43 Å", "log10_prefactor": 13.7}, {"step": "SiHI2* → SiHI* + I*", "times": "4", "rev-vdW-DF2": [-0.31, 0.02, 12.4, 12.5, 12.5], "r²SCAN+rVV10": [-0.26, 0.03, 12.3, 12.4, 12.4], "optB88-vdW": [-0.3, 0.01, 12.5, 12.6, 12.6], "RPBE": [-0.16, 0.07, 11.9, 12.1, 12.2], "bonds_at_the_saddle": "Si–I 2.71 Å", "log10_prefactor": 12.7}, {"step": "SiHI* → SiI* + H*", "times": "4", "rev-vdW-DF2": [0.15, 0.3, 10.1, 10.5, 10.9], "r²SCAN+rVV10": [0.16, 0.41, 8.9, 9.5, 10.0], "optB88-vdW": [0.11, 0.3, 10.0, 10.5, 10.8], "RPBE": [-0.13, 0.41, 8.9, 9.5, 10.0], "bonds_at_the_saddle": "Si–H 1.97 Å", "log10_prefactor": 13.1}, {"step": "CH3CC* + H* → CH3CCH*", "times": "3", "rev-vdW-DF2": [-0.6, 0.58, 7.1, 8.2, 8.9], "r²SCAN+rVV10": [-0.57, 0.63, 6.7, 7.8, 8.6], "optB88-vdW": [-0.63, 0.66, 6.3, 7.5, 8.3], "RPBE": [-0.59, 0.69, 6.0, 7.2, 8.1], "bonds_at_the_saddle": "C–H 1.60 Å", "log10_prefactor": 13.3}, {"step": "CH3CCH* → CH3CCH(g)", "times": "3", "rev-vdW-DF2": [2.09, 2.09, -3.6, 0.1, 2.7], "r²SCAN+rVV10": [2.29, 2.29, -5.8, -1.7, 1.2], "optB88-vdW": [2.06, 2.06, -3.3, 0.4, 2.9], "RPBE": [1.3, 1.3, 4.8, 7.1, 8.6], "log10_prefactor": 18.5}, {"step": "SiI* → Si* + I*", "times": "4", "rev-vdW-DF2": [-0.35, 0.13, 10.8, 11.1, 11.2], "r²SCAN+rVV10": [-0.31, 0.17, 10.4, 10.7, 11.0], "optB88-vdW": [-0.34, 0.15, 10.7, 10.9, 11.1], "RPBE": [-0.01, 0.21, 10.0, 10.4, 10.7], "bonds_at_the_saddle": "Si–I 2.67 Å", "log10_prefactor": 12.2}, {"step": "SiI2* + 2 I* → SiI4(g)", "times": "4", "note": "No minimum was found for SiI4*, whose pieces stand for it.", "rev-vdW-DF2": [3.36, 3.36, -18.4, -12.3, -8.1], "r²SCAN+rVV10": [3.45, 3.45, -19.3, -13.1, -8.8], "optB88-vdW": [3.3, 3.3, -17.7, -11.8, -7.7], "RPBE": [1.4, 1.4, 2.5, 4.9, 6.6], "log10_prefactor": 17.2}, {"step": "2 H* → H2*", "times": "5", "values": "as above"}, {"step": "H2* → H2(g)", "times": "5", "values": "as above"}, {"step": "H* + O* → OH*", "times": "3", "rev-vdW-DF2": [-1.08, 0.44, 9.0, 9.7, 10.2], "r²SCAN+rVV10": [-1.16, 0.5, 8.4, 9.2, 9.8], "optB88-vdW": [-1.0, 0.54, 7.9, 8.8, 9.5], "RPBE": [-1.16, 0.42, 9.2, 9.9, 10.4], "bonds_at_the_saddle": "O–H 1.62 Å", "log10_prefactor": 13.6}, {"step": "OH* + H* → H2O*", "times": "3", "rev-vdW-DF2": [0.85, 1.15, 1.0, 3.0, 4.5], "r²SCAN+rVV10": [0.95, 1.26, -0.2, 2.0, 3.6], "optB88-vdW": [0.98, 1.3, -0.6, 1.7, 3.3], "RPBE": [0.91, 1.28, -0.4, 1.9, 3.5], "bonds_at_the_saddle": "O–H 1.26 Å", "log10_prefactor": 13.1}, {"step": "H2O* → H2O(g)", "times": "3", "rev-vdW-DF2": [0.65, 0.65, 9.1, 10.1, 10.8], "r²SCAN+rVV10": [0.77, 0.77, 7.9, 9.1, 10.0], "optB88-vdW": [0.63, 0.63, 9.3, 10.3, 11.0], "RPBE": [0.27, 0.27, 13.0, 13.1, 13.1], "log10_prefactor": 15.9}]}]}, "competing_reactions": {"fastest_steps_of_each_reactant_and_ligand": {"Rh(acac)(CO)2*": [{"step": "Rh(acac)(CO)2* → Rh(CO)2* + acac*", "values": "as above"}, {"step": "Rh(acac)(CO)2* → Rh(CH3C(O)CHC(CH2)O)(CO)2* + H*", "rev-vdW-DF2": [-0.12, 0.38, 10.0, 10.5, 10.8], "r²SCAN+rVV10": [-0.19, 0.33, 10.5, 10.9, 11.2], "optB88-vdW": [-0.18, 0.33, 10.5, 10.9, 11.2], "RPBE": [-0.19, 0.32, 10.7, 11.0, 11.3], "bonds_at_the_saddle": "C–H 1.53 Å", "log10_prefactor": 13.8}, {"step": "Rh(acac)(CO)2* + H* → Rh(CO)2* + Hacac*", "note": "Its top isn't a converged saddle, but is held where a learned potential's was.", "rev-vdW-DF2": [-0.41, 6.6, 7.8, 8.7], "r²SCAN+rVV10": [-0.35, 0.8, 5.8, 7.1, 8.1], "optB88-vdW": [-0.39, 0.83, 5.4, 6.8, 7.8], "RPBE": [-0.5, 0.69, 6.9, 8.1, 8.9], "log10_prefactor": 14.2}, {"step": "Rh(acac)(CO)2* → Rh(acac)(CO)2(g)", "rev-vdW-DF2": [2.92, 2.92, -12.3, -6.9, -3.2], "r²SCAN+rVV10": [3.29, 3.29, -16.2, -10.2, -6.0], "optB88-vdW": [2.93, 2.93, -12.4, -7.0, -3.3], "RPBE": [0.91, 0.91, 9.1, 10.7, 11.8], "log10_prefactor": 18.7}], "SiH2I2*": [{"step": "SiH2I2* → SiHI2* + H*", "values": "as above"}, {"step": "SiH2I2* → SiH2I2(g)", "rev-vdW-DF2": [0.77, 0.77, 9.0, 10.3, 11.2], "r²SCAN+rVV10": [0.83, 0.83, 8.4, 9.8, 10.8], "optB88-vdW": [0.83, 0.83, 8.4, 9.8, 10.8], "RPBE": [-0.29, 0.0, 13.0, 13.1, 13.1], "log10_prefactor": 17.1}, {"step": "SiH2I2* → SiH2I* + I*", "rev-vdW-DF2": [-1.65, 0.47, 7.8, 8.7, 9.3], "r²SCAN+rVV10": [-1.75, 0.56, 6.8, 7.9, 8.6], "optB88-vdW": [-1.5, 0.48, 7.6, 8.6, 9.2], "RPBE": [-1.39, 0.63, 6.1, 7.3, 8.1], "bonds_at_the_saddle": "Si–I 2.59 Å", "log10_prefactor": 12.8}], "acac*": [{"step": "acac* → CH3C(O)CHC(CH2)O* + H*", "values": "as above"}], "CO*": [{"step": "CO* → CO(g)", "values": "as above"}, {"step": "CO* → C* + O*", "rev-vdW-DF2": [1.58, 2.48, -13.8, -9.2, -6.0], "r²SCAN+rVV10": [1.52, 2.57, -14.7, -10.0, -6.7], "optB88-vdW": [1.5, 2.41, -13.0, -8.6, -5.5], "RPBE": [1.65, 2.48, -13.8, -9.2, -6.0], "bonds_at_the_saddle": "C–O 2.26 Å", "log10_prefactor": 12.6}]}, "the_precursor_alone": {"about": "One dose and purge of the precursor on the clean face at 400 °C, in rev-vdW-DF2's simulation.", "gases_given_off_less_taken_up_per_nm2": {"CO(g)": 13, "Rh(acac)(CO)2(g)": -6.3, "CH2CO(g)": 6.2, "H2(g)": 4.1, "CH3CCH(g)": 1.3, "CH3(g)": 0.03, "H2O(g)": 0.018}, "left_on_each_nm2": {"CH3C(CH)O*": 2.9, "CH3C(C)O*": 2.1, "O*": 1.3}, "one_of_its_routes": "3/2 RhSi(s) + Rh(acac)(CO)2(g) → 1/2 Rh5Si3(s) + CH3C(CH)O* + CH2CO(g) + 2 CO(g) + 1/2 H2(g)", "steps": [{"step": "Rh(acac)(CO)2(g) → Rh(acac)(CO)2*", "values": "as above"}, {"step": "Rh(acac)(CO)2* → Rh(CO)2* + acac*", "values": "as above"}, {"step": "acac* → CH3C(O)CHC(CH2)O* + H*", "values": "as above"}, {"step": "CH3C(O)CHC(CH2)O* → CH3C(CH)O* + CH2CO*", "values": "as above"}, {"step": "Rh(CO)2* → Rh(CO)* + CO*", "values": "as above"}, {"step": "CH2CO* → CH2CO(g)", "values": "as above"}, {"step": "Rh(CO)* → Rh* + CO*", "values": "as above"}, {"step": "CO* → CO(g)", "times": "2", "values": "as above"}, {"step": "2 H* → H2*", "times": "1/2", "values": "as above"}, {"step": "H2* → H2(g)", "times": "1/2", "values": "as above"}, {"step": "Rh* → Rh(s)", "values": "as above"}, {"step": "5/2 RhSi(s) → 1/2 Rh5Si3(s) + Si*", "times": "3/5", "reaction_energy_eV": {"rev-vdW-DF2": 0.69, "r²SCAN+rVV10": 0.85, "optB88-vdW": 0.67, "RPBE": 0.67}}, {"step": "3/4 Rh(s) + Si* → 1/4 Rh3Si4(s)", "times": "4/3", "values": "as above"}, {"step": "5/11 Rh3Si4(s) → 3/11 Rh5Si3(s) + Si*", "times": "11/15", "reaction_energy_eV": {"rev-vdW-DF2": 0.23, "r²SCAN+rVV10": 0.37, "optB88-vdW": 0.22, "RPBE": 0.23}}]}, "by_thermodynamics": {"about": "Each reactant's most favourable overall reaction by itself or with the film, whatever its rate, among the calculated solids and this network's gases, by rev-vdW-DF2's free energy at 300 °C.", "Rh(acac)(CO)2": {"reaction": "13/2 RhSi(s) + Rh(acac)(CO)2(g) → 3/2 Rh5Si3(s) + 2 SiO2(s) + 21/4 C(s) + 7/4 CH4(g)", "electronic energy, and free energy at 200, 300 and 400 °C with each gas at 1 bar, in eV": {"rev-vdW-DF2": [-10.67, -10.49, -10.44, -10.39], "r²SCAN+rVV10": [-11.58, -11.4, -11.36, -11.3], "optB88-vdW": [-11.12, -10.94, -10.9, -10.84], "RPBE": [-8.37, -8.19, -8.15, -8.1]}, "agreement": "The functionals agree on the sign at 300 °C, where they differ by up to 3.21 eV, or 31% of its mean size."}, "SiH2I2": {"reaction": "3/2 RhSi(s) + SiH2I2(g) → 1/2 Rh3Si4(s) + 1/2 SiI4(g) + H2(g)", "electronic energy, and free energy at 200, 300 and 400 °C with each gas at 1 bar, in eV": {"rev-vdW-DF2": [-0.13, -0.3, -0.33, -0.36], "r²SCAN+rVV10": [-0.1, -0.28, -0.31, -0.34], "optB88-vdW": [-0.08, -0.25, -0.28, -0.31], "RPBE": [0.03, -0.14, -0.17, -0.2]}, "agreement": "The functionals agree on the sign at 300 °C, where they differ by up to 0.16 eV, or 59% of its mean size."}}, "decomposition_in_the_gas": {"method": "Single points in Gaussian bases in our DFT code, on PBE0-D3(BJ) structures, for the single steps that a search with the learned potential OrbMol-v2 found likeliest. Saddles have transition-state theory's rates, and bonds that break without one a ceiling, from rejoining at every collision. The rates are for 10 Pa of the vapour in 100 Pa of N2, and are forward ones alone, so less is lost where the products rejoin. Surfaces, chains and routes of several steps aren't counted, and can be far faster. Against 5 measured rates of silanes' and aluminium alkyls' eliminations at high pressure, the rates were off by a mean factor of 18.1 in ωB97M-V, 19.8 in PBE0-D3(BJ) and 86.0 in r²SCAN-D4. As free-energy barriers, in ωB97M-V, 8 differences between them of over 0.2 eV (0.68 on average) were 29% off, and 100% had the right sign. So ωB97M-V missed our pass mark (tenfold, with differences under 50% off and 85% right in sign). No transition metal's rate was checked, nor the slowing at low pressure. These rates aren't in the simulation.", "Rh(acac)(CO)2": {"no_result": "It isn't given here."}, "SiH2I2": {"fastest_at_400_°C": "SiH2I2 → SiHI + HI", "log10 of the calculated channels' forward rate per second at 200, 300 and 400 °C": {"ωB97M-V": [-13.2, -8.7, -5.7], "PBE0-D3(BJ)": [-14.2, -9.5, -6.2], "r²SCAN-D4": [-14.1, -9.3, -6.1], "ωB97M(2)": [-13.8, -9.3, -6.1], "CCSD(T)": [-13.5, -9.0, -5.8]}}}}, "simulated_growth": {"about": "Simulated every 25 °C. Growth is the metal's atoms a nm² in the last cycle, and counts from 0.15. It's unlimited, as in chemical vapour deposition, if it's over 30 or if a dose of the precursor by itself still deposits over a quarter as much after 200 to 1,900 s of it, on the shared steps, which lack any traps or routes that this cycle's add. That deposit may then still be changing, by tenfold or more. What one reactant deposits otherwise is named at about that share, and etching is a net loss of the metal. Such rates assume an endless supply of gas. Self-limited growth needn't be saturated, since the cycle may clear the residues that stop a reactant by itself. A window is where growth is self-limited, the metal's share of the deposit is within 9 at.% of the film's, the precursor doesn't go on depositing with its residues, and no foreign solid is named. One is named only if it's favoured at the end of every dose (in unlimited growth, of the precursor's), among the elements and the incomplete set of compounds, nearly all binary, that were calculated. The face also has to hold over one atom a nm² of each of its foreign elements, even if only in whole ligands, so a solid may be favoured within a window too. Of several, the one that gains most for each of its atoms is named, though another may be more stable. Where the cycles swing, and no solid passes that test in all of them, one that passes it in over half of them is named. Here the precursor by itself gets up to 2,900 s, which end in up to 600 doses of 2 s. Wherever growth passed those tests as self-limited, up to five cycles were also run with the precursor's dose 100 times as long, and likewise with that of any co-reactant with Al or Zn. The precursor's part of a deposit is its metal, and that co-reactant's is all the rest. Unless that part was then under 4.5 atoms a nm², or under 7.5 times the usual growth, whole runs followed with the dose 10 and 100 times as long, and one that swings gives its mean. A rise from one length to the next is steep if each usual dose's length adds over 0.15 atoms a nm², and over a quarter of the usual growth. Growth doesn't count as self-limited where that part passes 45 atoms a nm² (80 for the precursor on a metal, with a co-reactant of Si or B, or with one of Al or Zn where the precursor alone deposits under 0.15) with or after a steep rise, even if it then levels off. Where the hundredfold dose gave under 45, but over 13.5 and over 22.5 times the usual growth, a dose 1,000 times as long was run too, which counts only if its own rise is steep. All those runs start from the clean face, which a longer dose can poison sooner, so a rise can be missed. The amounts are given up to 400 °C, and not for the further runs. All four functionals put every checked deposition from a halide, a carbonyl or RuO4 too far uphill, by about half of its enthalpy's mean size, so a lack of growth, or etching, may be false even where they agree.", "doubt": "At 450 to 650 °C in rev-vdW-DF2; 525 to 575 °C in optB88-vdW the deposit's ratio of Si to Rh is over an eighth off 1, so some or all of it is another silicide or the metal, though it counts as RhSi. Any metal from the precursor by itself grows at this compound face's rates, though it would soon cover the face, so such growth may be false. As the precursor lands, a ligand already lets go of much of its hold on the metal, so its binding includes that, and its first barriers aren't those of the whole molecule. Whether a search finds such a form is partly chance, and can make similar precursors' binding differ by over 2 eV. The precursor's carbon has no sink in the model's main runs, so any that stays shuts the face, and limits the growth by assumption. A lack of deposition by the precursor alone, or a window's upper end, is therefore no sign that it's stable. In the other limit, if its carbon can also become graphite with no barrier, which may be too easy, the precursor alone first goes on depositing at 575 °C in rev-vdW-DF2. Only bare C atoms and chains become graphite, so any other fragments can jam the face, and delay that by over 100 K. At 375 °C in optB88-vdW, where no growth is given, Rh starts to deposit within 200 more cycles, though perhaps not as the pure film. A functional was run so long at one temperature at most, so growth may start late at others too. At 350 to 400 °C in rev-vdW-DF2; 400 °C in optB88-vdW the cycles don't settle, but swing, and their mean is given. Such swings need the model's uniform layer, and may not be real.", "rev-vdW-DF2": {"°C": [100, 150, 200, 250, 300, 350, 400], "Rh in a cycle": [0, 0, 0, 0, 0, 0.32, 0.88], "Si in a cycle": [0, 0.017, 0, 0, 0, 0.42, 1.2], "Rh from the precursor alone, with no sink for its carbon": [0, 0, 0, 0, 0, 0, 0], "Rh from the precursor alone, if its residues can form solids, and its carbon graphite, with no barrier": [0, 0, 0, 0, 0, 0, 0], "still_changing_in_the_last_cycle": "150 °C", "earlier_cycles_that_did_grow_where_the_last_doesn't,_if_ten_or_more": {"150 °C": 14, "175 °C": 12}, "where_the_layer_swings_from_cycle_to_cycle_so_that_the_last_ones'_mean_is_given": "350 to 425 °C", "C left in broken ligands by its first dose": [9.6, 8.8, 9.4, 19, 19, 18, 15], "at_325_°C_where_the_cycles_give_no_growth": {"left_on_each_nm2": {"Si*": 11, "CH3C(CH)O*": 5.1, "CH3C(C)O*": 0.45, "SiIOC(CH3)(CHC(CH3)(O))*": 0.37}}}, "r²SCAN+rVV10": {"°C": [100, 150, 200, 250, 300, 350, 400], "Rh in a cycle": [0, 0.016, 0, 0, 0, 0, 0], "Si in a cycle": [0, 0.011, 0, 0, 0, 0, 0], "Rh from the precursor alone, with no sink for its carbon": [0, 0, 0, 0, 0, 0, 0], "Rh from the precursor alone, if its residues can form solids, and its carbon graphite, with no barrier": [0, 0, 0, 0, 0, 0, 0], "still_changing_in_the_last_cycle": "175 °C", "earlier_cycles_that_did_grow_where_the_last_doesn't,_if_ten_or_more": {"200 °C": 18}, "where_the_layer_swings_from_cycle_to_cycle_so_that_the_last_ones'_mean_is_given": "450 °C", "C left in broken ligands by its first dose": [9.7, 9.5, 7.4, 12, 18, 18, 9.8], "at_400_°C_where_the_cycles_give_no_growth": {"left_on_each_nm2": {"Si*": 8.3, "CH3C(CH)O*": 3.3, "O*": 2.4, "CH3C(C)O*": 1.3}}}, "optB88-vdW": {"°C": [100, 150, 200, 250, 300, 350, 400], "Rh in a cycle": [0.019, 0, 0, 0, 0, 0, 0.35], "Si in a cycle": [0, 0.0057, 0, 0, 0, 0, 0.47], "Rh from the precursor alone, with no sink for its carbon": [0, 0, 0, 0, 0, 0, 0], "Rh from the precursor alone, if its residues can form solids, and its carbon graphite, with no barrier": [0, 0, 0, 0, 0, 0, 0], "still_changing_in_the_last_cycle": "150 °C", "earlier_cycles_that_did_grow_where_the_last_doesn't,_if_ten_or_more": {"125 °C": 14}, "where_the_layer_swings_from_cycle_to_cycle_so_that_the_last_ones'_mean_is_given": "400 to 450 °C", "C left in broken ligands by its first dose": [9.9, 10, 19, 16, 19, 17, 0.63], "at_375_°C_where_the_cycles_give_no_growth": {"left_on_each_nm2": {"Si*": 12, "CH3C(CH)O*": 4.5, "O*": 1.5, "CH3C(C)O*": 0.52}, "Rh in a cycle, as the mean of the last 20 of 200 more": 0.19}}, "RPBE": {"°C": [100, 150, 200, 250, 300, 350, 400], "Rh in a cycle": [0.016, 0, 0, 0.018, 0.14, 0.44, 1.7], "Si in a cycle": [0.0073, 0, 0.01, 0.018, 0.15, 0.44, 1.6], "Rh from the precursor alone, with no sink for its carbon": [0, 0, 0, 0, 0, 0, 0], "Rh from the precursor alone, if its residues can form solids, and its carbon graphite, with no barrier": [0, 0, 0, 0, 0, 0, 0], "still_changing_in_the_last_cycle": "225 °C", "earlier_cycles_that_did_grow_where_the_last_doesn't,_if_ten_or_more": {"125 °C": 14, "300 °C": 55}, "C left in broken ligands by its first dose": [3.4, 4.5, 12, 17, 16, 13, 4.5], "at_300_°C_where_the_cycles_give_no_growth": {"left_on_each_nm2": {"OH*": 3.2, "I*": 2.0, "CH3C(CH)O*": 1.7, "Si*": 0.69}, "most_limiting_step": "OH* + H* → H2O*, in the dose and purge of SiH2I2. Its barrier on the bare face is 1.28 eV. Made ten times faster both ways, it raises the growth a few cycles later from 0.14 to 0.26, the most of 20 tried that pile up no residue. Over the last 20 of 200 more cycles the mean growth is 0.39 with that haste, and 0.14 without."}}, "rev-vdW-DF2, if every adsorbate crowds every other": {"50 to 75 °C": "no growth of RhSi", "100 °C": "no growth of RhSi, with solid SiO2 favoured", "125 to 175 °C": "no growth of RhSi, with solid C favoured", "200 to 225 °C": "no growth of RhSi, with solid SiO2 favoured", "250 °C": "no growth of RhSi, with solid C favoured", "275 to 450 °C": "no growth of RhSi, with solid SiO2 favoured", "475 to 575 °C": "self-limited growth", "600 to 625 °C": "unlimited growth, with solid SiO2 favoured", "650 °C": "unlimited growth, with solid SiO2 favoured; a dose converts or removes nearly all of the main solid within reach, so the amounts may depend on that assumed depth"}, "rev-vdW-DF2, if a metal atom can join or leave the film with one halogen, as at a kink": {"50 °C": "no growth of RhSi", "75 to 150 °C": "no growth of RhSi, with solid C favoured", "175 to 325 °C": "no growth of RhSi, with solid SiO2 favoured", "350 to 425 °C": "self-limited growth, with solid SiO2 favoured", "450 to 525 °C": "self-limited growth", "550 to 650 °C": "self-limited growth; a dose converts or removes nearly all of the main solid within reach, so the amounts may depend on that assumed depth"}}, "one_simulated_cycle": {"about": "The mean of the last 27 of the 100 cycles, which swing, of rev-vdW-DF2's simulation at 375 °C, on each nm². Only the largest amounts are given.", "doses": [{"dose": "Rh(acac)(CO)2", "gases_given_off_less_taken_up": {"CO(g)": 0.9, "Rh(acac)(CO)2(g)": -0.45, "CH2CO(g)": 0.37, "H2(g)": 0.19, "H2O(g)": 0.037, "C2H2(g)": 0.0064}, "left_after_its_purge": {"Si*": 12, "O*": 3.8, "CH3C(CH)O*": 2.9, "CH3C(C)O*": 1.1, "SiIOC(CH3)(CHC(CH3)(O))*": 0.1, "SiOC(CH3)(CHC(CH3)(O))*": 0.088}, "change_in_solids": {"Rh3Si4(s)": 0.13, "RhSi(s)": 0.072}}, {"dose": "SiH2I2", "gases_given_off_less_taken_up": {"SiH2I2(g)": -2.8, "H2(g)": 2.4, "SiI2(g)": 1.7, "SiI4(g)": 0.51, "CH3CCH(g)": 0.45, "H2O(g)": 0.37, "HI(g)": 0.17}, "left_after_its_purge": {"Si*": 12, "O*": 3.7, "CH3C(CH)O*": 2.5, "CH3C(C)O*": 1.1, "OH*": 0.15, "SiIOC(CH3)(CHC(CH3)(O))*": 0.1}, "change_in_solids": {"RhSi(s)": -0.064, "Rh3Si4(s)": 0.021}}]}, "simulated_window_up_to_400_°C": {"rev-vdW-DF2": "none", "r²SCAN+rVV10": "none", "optB88-vdW": "none", "RPBE": "none", "agreement": "No functional has one.", "rev-vdW-DF2, if every adsorbate crowds every other": "none", "rev-vdW-DF2, if a metal atom can join or leave the film with one halogen, as at a kink": "none", "self-limited growth, without the window's other conditions": {"rev-vdW-DF2": "350 to 400 °C", "r²SCAN+rVV10": "none", "optB88-vdW": "400 °C", "RPBE": "325 to 400 °C"}}}